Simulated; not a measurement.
{"film": "amorphous InGaZnO₄ of low density (5.53 g/cm³)", "defect": "one added H", "series": "Added H atoms in amorphous InGaZnO₄ of low density (5.53 g/cm³), from site to site", "method": "Plane-wave PAW DFT in our DFT code, at the one k-point (¼, ¼, ¼) and at the film's own fixed lattice. r²SCAN found the structures, with the middle of a smooth cutoff at 330 eV in the searches and then at 540 eV. HSE06, DD-PBE0 and HISS are single points at those structures, at 510 eV. DD-PBE0 has 1/ε∞ = 0.292 of exact exchange, by the film's calculated ε∞, and HISS is a double range-separated hybrid. An even number of electrons was relaxed without spin, and then tested for a lower magnetic state in r²SCAN, but in the hybrids only at saddles with a narrow gap. \"HSE06, relaxed\" is no single point, but has each structure converged again in HSE06. At each charge DFT relaxed starting structures about the site, and for a full shell that stayed there a learned potential proposed more. The lowest form at the site was taken, which needn't be the lowest in the cell. Where hops were searched, it then settled, step by step, into any lower minimum that it reaches with its electrons kept, either over less than 0.2 eV or, if that minimum is no hop away, by a way no higher than its lowest hop. Values are for the settled form unless they say otherwise. H was searched throughout one sphere, of radius 3.5 Å about an O, so its forms lie at different places. At +1 it's a hydroxyl. At −1 it was searched as H⁻ on metal, and separately as a hydroxyl beside two electrons that metals trap within 4.2 Å of the H, and a level takes the lower of those in each method unless it says otherwise. That second search mostly began by drawing two metals together as the O between them made way. It had no learned potential, hops or settling, so how fast its form arises is unknown, and charge 0 wasn't started from it. A formation energy has the Fermi level at the conduction edge, counts O from ½O₂ and H from ½H₂ at rest, and has Kumagai and Oba's correction for a charge's images. A level (q/q′) is the Fermi level at which those charges tie. Levels are counted from the same method's conduction edge in the perfect cell, with its atoms at rest, so a negative one is in the gap and a positive one in the band. That edge is at Γ, from a 2×2×2 mesh. Electrons that spread over more than a quarter of the atoms are the band's, and give no value. Atoms' shares and charges, lengths and harmonic wavenumbers are r²SCAN's. A free energy adds the ideal gas and three modes for each atom that comes or goes, and no other change in the film's vibrations or edges. To see whether the glass itself had relaxed, each full shell's form was undone, with any missing O put back in the best of up to 25 holes. A form one hop away wasn't, and may include such a gain. It's the end of one of the lowest few hops, and others may end lower. In, Ga and Zn count as bonded to O within 2.65, 2.35 and 2.5 Å, and to H within 2.45, 2.2 and 2.25. A bond to O is broken or made if it passes that by 0.15 Å on both sides. Coordinates are in Å from the O, the vacant site, the H or the middle of two H.", "film's_making": "The film is modelled by 8 cubic, periodic and stoichiometric cells of 168 atoms, with no surface and no hydrogen of their own. A learned potential cooled each from a melt, at 10 K/ps from 1,900 to 700 K, in a swollen box that it then released, which left it less dense, with wider voids. r²SCAN relaxed the cells to zero pressure, though a cube keeps a shear stress of about 1 GPa, and aged them: it put a vacancy (neutral, and +2) or a proton at each O, or a hydride beside each metal atom, relaxed, undid that and relaxed again, and kept any form that was over 0.04 eV lower with no O–O or metal–metal bond. A wider search can still find lower ones. A sputtered or ALD film isn't made so, and its structure may differ.", "known_errors": "At 34 sites r²SCAN's search was repeated with twice the effort and another seed. Of their 60 forms, 49 kept their energy within 0.05 eV. Seven came out lower, by up to 0.4 eV (about 30% of r²SCAN's gap), and four higher, by up to 0.75. Forms in five compositions were relaxed again in cells eight times as large, in r²SCAN at the lower cutoff and with no new search. Some bare vacancies then gave their electrons to the band, and fell by 0.4 to 1.5 eV (30% of r²SCAN's gap or more), so the small cell can hold forms that a film wouldn't. They were all three neutral ones whose filled level lay within 0.3 eV of the conduction edge, three of 13 from there to 0.7, and seven of nine at +1 within 0.6, but none of 13 deeper forms. With electrons kept at the defect, 39 levels moved by 0.05 eV (root mean square; 4% of that gap), and 81 formation energies by 0.06, but 20 others, in which more than five atoms move over 0.5 Å, by 0.18 (15%). At the same structures, 16 r²SCAN levels differed in VASP by 0.04 eV, and 40 formation energies by 0.07 (root mean squares; 3 and 5% of the gap). From each method's conduction edge, 29 levels lay on average 0.57 eV higher in r²SCAN than in the RPA with G₀W₀'s edge, and 0.40 higher in HSE06 (19 and 14% of G₀W₀'s gap). DD-PBE0's and HISS's differed from the RPA's by 2 and 5% of it (root mean squares), though their gaps are 17% wider. Those tests were made before the hydroxyl was searched at −1. With about twice the starts its energy stayed within 0.05 eV at 17 of 24 sites, fell at six, by up to 0.3 eV (about 25% of r²SCAN's gap), and rose at one, by 0.4. A site then also starts from the whole cell's other minima, which lowered about one in eight, by a median of 0.3 eV and up to 1.2. Others may be missed by as much. In cells eight times as large, 20 forms with two electrons trapped beside one H were relaxed again too. Five of the nine whose filled level lay over r²SCAN's conduction edge or within 0.3 eV of it gave them to the band, but none of 11 deeper ones. With their electrons kept, their levels moved by 0.05 eV (root mean square; 3% of r²SCAN's gap). With the hydroxyl, 13 r²SCAN levels differed in VASP by 0.02 eV (2% of the gap), and 11 lay on average 0.57 eV over the RPA's, HSE06's 0.36 over, DD-PBE0's 0.04 under and HISS's 0.06 over (19, 12, 1 and 2% of G₀W₀'s gap). The correction for images puts its whole charge at the H, which by a model of two point charges lowers its level by about 0.02 eV.", "lab_check": "We found no measured thermodynamic level or formation energy of this defect in an amorphous film, so those and their trends with composition are unchecked. r²SCAN and HSE06 make H a shallow donor in crystalline ZnO, In₂O₃ and β-Ga₂O₃, as H or muonium is observed to be, while DD-PBE0 and HISS put its (+1/−1) level 0.3 eV under β-Ga₂O₃'s conduction edge. In dense amorphous InGaZnO₄ each method makes the lowest H⁺ stabler than the lowest H⁻ up to the conduction edge, in all eight cells, and in HSE06 no neutral atom was stable at any of 58 sites, as measured carriers and muons imply. A hydroxyl beside two trapped electrons, which was searched after that check, is stabler than the cell's lowest H⁺ at the edge in one of them in DD-PBE0 and HISS, and in none in r²SCAN or HSE06. With no bar set, H⁻'s filled level there (at the 50 or so sites where it stood out from the valence band) was on average 27% shallower in HSE06 than a measured state that grows with H but may be OH's, and 3 to 6% deeper in HISS and DD-PBE0. Five of hydrogen's harmonic wavenumbers in crystalline ZnO and In₂O₃ were 5.3% from measured ones in r²SCAN (root mean square, with the stretches' anharmonicity taken out), which just misses our bar of 5%. HSE06's gap of amorphous InGaZnO₄ is 21% under measured ones, and DD-PBE0's and HISS's are 8 to 9% over.", "cell": {"atoms": "In24 Ga24 Zn24 O96", "side_Å": 13.16, "film's_density_g/cm³": 5.53}, "site": "cell 4, site 86, an O that was chosen at random, apart from its cell's others", "cell's_gap_eV": {"r²SCAN": 1.46, "HSE06": 2.6, "DD-PBE0": 3.71, "HISS": 3.5, "HSE06, relaxed": 2.68}, "calculated_static_permittivity_in_the_correction": 11.0, "charges": [{"charge": "+1", "starting_structures": "56, of which 23 went to another place or bonding", "hydrogen_is": "a hydroxyl", "hydrogen": [{"nearest_O_Å": 0.976, "next_O_Å": 2.13, "between_those_O_Å": 2.97, "nearest_O's_metals": "Ga at 1.95 Å (4 O), Ga at 2.17 Å (5 O), Zn at 2.20 Å (5 O)", "Bader_charge_e": 0.59}], "from_the_chosen_site_Å": 2.23, "film's_change": {"furthest_move": "O by 0.65 Å", "move_over_0.5_Å": "1 O"}, "atoms_within_3.5_Å_xyz": "H 0.00 0.00 0.00; O -0.35 0.62 -0.67; O -0.30 -1.93 0.86; Ga -2.14 -0.07 -1.02; Ga 0.64 2.50 -0.22; Zn 0.94 0.32 -2.42; O -2.71 -0.18 0.76; O 1.84 1.88 1.08; Zn -1.47 -1.11 2.18; O 2.38 -0.63 -1.55; O -0.66 2.66 1.22; Ga 1.97 -2.22 -0.69; Ga -1.13 -2.87 -0.47; Zn -2.23 1.59 1.50; O -2.05 -1.80 -1.63; O 1.76 2.07 -1.70; O -1.20 0.63 3.05; O -0.48 -0.42 -3.40; In 0.60 1.90 2.84; O 2.46 -2.23 1.10", "H's_wavenumbers_cm⁻¹": [3565, 991, 764], "formation_energy_eV": {"r²SCAN": -0.47, "HSE06": -0.26, "DD-PBE0": 0.19, "HISS": 0.1, "HSE06, relaxed": -0.22}, "of_which_the_images'_correction_in_r²SCAN_eV": 0.14, "to_add_for_a_free_energy_eV": {"for its H, against 0.05 bar of H₂": {"100 °C": 0.45, "250 °C": 0.57}}}, {"charge": "0", "searched_without": "any start from the hydroxyl beside trapped electrons, which with one electron may be a form too, and the lowest", "starting_structures": "2, of which 2 gave electrons to the conduction band", "no_form": "r²SCAN found none here, and the hybrids weren't tried."}, {"charge": "−1", "searched_as": "H⁻ on metal", "starting_structures": "45, of which 6 went to another place or bonding and 2 gave electrons to the conduction band", "hydrogen_is": "H on metal", "hydrogen": [{"nearest_O_Å": 2.443, "its_metals": "In at 1.81 Å (5 O), In at 2.04 Å (5 O)", "Bader_charge_e": -0.41}], "from_the_chosen_site_Å": 2.94, "film's_change": {"furthest_move": "O by 0.61 Å", "move_over_0.5_Å": "1 O and 1 Zn", "bonds_broken": "1 Zn–O", "bonds_made": "1 Zn–O"}, "atoms_within_3.5_Å_xyz": "H 0.00 0.00 0.00; In 1.76 0.13 -0.41; In -0.83 -1.80 -0.49; O -0.50 1.73 1.65; O 0.76 -1.45 -1.89; O -2.12 -0.88 1.00; O 2.30 -1.00 1.32; O -2.16 -0.75 -1.78; O 2.30 1.88 0.69; In -2.11 0.68 2.39; O -0.25 -3.16 1.02; Zn -3.33 0.12 -0.48; Ga 1.16 2.47 2.03; In -1.34 3.12 0.25; Zn 1.17 -2.35 2.24; O -0.14 3.13 -1.52; O 2.27 1.66 -2.06", "H's_wavenumbers_cm⁻¹": [1547, 1022, 496], "highest_filled_Kohn–Sham_level_with_over_8%_on_H,_where_near_or_over_the_valence_edge_eV": {"r²SCAN": -1.2, "HSE06": -2.15, "DD-PBE0": -3.22, "HISS": -2.96, "HSE06, relaxed": -2.19}, "formation_energy_eV": {"r²SCAN": 1.08, "HSE06": 0.91, "DD-PBE0": 0.44, "HISS": 0.55, "HSE06, relaxed": 0.88}, "of_which_the_images'_correction_in_r²SCAN_eV": 0.13, "to_add_for_a_free_energy_eV": {"for its H, against 0.05 bar of H₂": {"100 °C": 0.3}}}, {"charge": "−1", "searched_as": "a hydroxyl beside two trapped electrons", "starting_structures": "92, of which 31 gave electrons to the conduction band, 15 went to another place or bonding and 4 trapped their charge elsewhere in the film", "hydrogen_is": "a hydroxyl", "hydrogen": [{"nearest_O_Å": 0.974, "next_O_Å": 2.03, "between_those_O_Å": 2.85, "nearest_O's_metals": "Ga at 1.93 Å (4 O), In at 2.22 Å (5 O)", "Bader_charge_e": 0.6}], "trapped_electrons": {"of_the_highest_filled_level": "In with 2 O has 32% (and gains 0.96 e), Ga with 4 O has 8% (and gains 0.20 e)", "closest_of_those_metals": "In–Ga at 2.78 Å, against 3.36 in the perfect film"}, "from_the_chosen_site_Å": 3.37, "film's_change": {"furthest_move": "In by 1.59 Å", "move_over_0.5_Å": "1 In, 1 Zn and 2 O", "bonds_broken": "3 In–O and 2 Zn–O", "bonds_made": "1 In–O, 1 Ga–O and 2 Zn–O"}, "atoms_within_3.5_Å_xyz": "H 0.00 0.00 0.00; O 0.80 0.29 -0.48; O -0.78 -0.04 1.87; In 1.35 2.09 0.70; Ga 1.03 0.13 -2.38; O -2.15 1.28 -1.40; Ga -2.31 -1.06 1.78; O 1.94 1.13 2.37; In -0.78 -3.15 -0.48; O -0.36 -0.78 -3.23; Ga -0.96 2.52 -2.08; In 0.92 -0.45 3.27; O 0.16 3.33 -0.84; O 0.61 1.87 -2.88; O 0.79 -3.25 0.96", "H's_wavenumbers_cm⁻¹": [3573, 961, 529], "trapped_electrons'_Kohn–Sham_level_eV": {"r²SCAN": -0.8, "HSE06": -1.45, "DD-PBE0": -2.43, "HISS": -1.99, "HSE06, relaxed": -1.45}, "formation_energy_eV": {"r²SCAN": 0.59, "HSE06": 0.46, "DD-PBE0": 0.09, "HISS": 0.55, "HSE06, relaxed": 0.42}, "of_which_the_images'_correction_in_r²SCAN_eV": 0.06, "to_add_for_a_free_energy_eV": {"for its H, against 0.05 bar of H₂": {"100 °C": 0.43}}, "relaxed_at_+1,_in_r²SCAN_at_the_lower_cutoff": {"over_the_form_given_at_+1_eV": 0.47, "film's_furthest_atom_from_its_first_place_Å": 0.19}}], "level_(+1/−1)_from_the_conduction_edge_eV": {"r²SCAN": 0.53, "HSE06": 0.36, "DD-PBE0": -0.05, "HISS": 0.22, "HSE06, relaxed": 0.32}, "that_level_with_each_form_at_−1_eV": {"searched as H⁻ on metal": {"r²SCAN": 0.77, "HSE06": 0.59, "DD-PBE0": 0.12, "HISS": 0.22, "HSE06, relaxed": 0.55}, "searched as a hydroxyl beside two trapped electrons": {"r²SCAN": 0.53, "HSE06": 0.36, "DD-PBE0": -0.05, "HISS": 0.23, "HSE06, relaxed": 0.32}}, "stable_charge_at_the_conduction_edge,_before_any_hop": {"r²SCAN": "+1", "HSE06": "+1", "DD-PBE0": "−1", "HISS": "+1", "HSE06, relaxed": "+1"}, "those_methods_agree_on_it": false, "notes": ["The second search at −1 passed over 1 of its lowest minima, as undoing such a one left the glass itself lower."], "note_on_the_runs": "A run of rough relaxations has up to four, with the time of all and the steps of the longest.", "run_times": ["rough r²SCAN relaxations of a search, in our DFT code, 32 runs (168 to 169 atoms): 70 to 575 s each on 8 vCPUs (AMD EPYC).", "relaxations with a learned potential, and not DFT, 2 runs (169 atoms): 5 to 6 s each on one shared H100.", "r²SCAN relaxation and single point, in our DFT code, 4 runs (168 to 169 atoms): 283 to 455 s each on 8 vCPUs (AMD EPYC, Intel Xeon).", "single points in HSE06, DD-PBE0, HISS, with the search for lower states, in our DFT code, 3 runs (168 to 169 atoms): 41 to 48 s each on one H200.", "HSE06 relaxation and single point, in our DFT code, 3 runs (168 to 169 atoms): 21 to 26 s each on one H200.", "r²SCAN force constants by finite differences, in our DFT code, 3 runs (169 atoms): 266 to 512 s each on 8 vCPUs (AMD EPYC).", "the molecule H₂ in each method, in our DFT code (2 atoms): 53 s on one H200.", "rough r²SCAN relaxations of a search, in our DFT code, 27 runs (168 to 169 atoms): 218 to 1,222 s each on 4 vCPUs (AMD EPYC, Intel Xeon).", "single points in HSE06, DD-PBE0, HISS, with the search for lower states, in our DFT code (169 atoms): 43 s on one H100.", "HSE06 relaxation and single point, in our DFT code (169 atoms): 26 s on one H100.", "single points in r²SCAN, HSE06, DD-PBE0, HISS, with the search for lower states, in our DFT code (168 atoms): 142 s on one H200.", "single points in HSE06, with the search for lower states, in our DFT code (168 atoms): 42 s on one H200."]}